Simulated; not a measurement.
{"film": "amorphous In–Nb oxide (In:Nb = 5:1)", "atoms_in_a_cell": {"In": 50, "Nb": 10, "O": 100}, "method": "Plane-wave PAW calculations in our DFT code, on periodic amorphous cells of 52 to 72 metal atoms, which a learned potential quenched and r²SCAN relaxed. The other methods are single points there, and the nuclei are at rest. DD-PBE0 has 1/ε∞ of exact exchange, and HISS is a double range-separated hybrid. DD-RSH-CAM has Thomas and Fermi's range here, counting any filled outer d shells, which isn't fitted to ε(q) as the published method's is. In the gaps that share is 0.242 and that range 1.26 Å⁻¹, while for ε∞ DD-PBE0's share is 1.11 over r²SCAN's ε∞ of the cell. The structures are from the one k-point (¼, ¼, ¼), and the levels and masses from a 2×2×2 mesh that includes Γ. Permittivities are by perturbation theory, with the field on a shifted 2×2×2 mesh in r²SCAN, and at that one k-point in DD-PBE0, which lowered a hybrid's ε∞ by 1% in a cell of InGaZnO₄. The middle of the smooth cutoff is at 540 eV, or 510 in the hybrids and 570 in TASK, and the ageing's trials were at 330.", "film's_making": "The film is modelled by 6 cubic and periodic cells of 160 atoms, with no surface and no hydrogen of their own. They're fully oxidised (In at +3, Nb at +5), so no cation dopes them, and they have no carriers. A learned potential cooled each from a melt, at 30 K/ps from 1,900 to 700 K, at no pressure. Its cations began mixed at random, and cells so small can't show whether they would separate. r²SCAN relaxed the cells to zero pressure, though a cube keeps a shear stress, mostly of 1 to 2 GPa, and aged them: it put a vacancy (neutral, and +2) or a proton at each O, or a hydride beside each metal atom, relaxed, undid that and relaxed again, and kept forms that were over 0.04 eV lower with no O–O or metal–metal bond. A wider search can still find lower ones. A sputtered or ALD film isn't made so, and its structure may differ.", "definitions": "The gap is from the highest filled level to the lowest empty one. The former is a localised tail state, so it isn't a Tauc gap. An edge's zero is the electrostatic potential within 0.5 Å of the O nuclei, less the free atom's, as a mean. It depends on the PAW datasets, so only changes between films in one method mean anything. Those aren't band offsets, since the zero moves with O's neighbours, as a core level does. The mass is the mean of three at the conduction band's minimum, with no carriers. The ions' part is harmonic and at fixed strain, and one soft mode can raise it greatly, so a film's is its cells' median. A metal atom is bonded to each O within 2.65 Å for In and 2.65 Å for Nb. The number of atoms that a state is spread over is the inverse of the sum of their shares' squares. Bragg strength is the mean of the three largest |⟨exp(ik·r)⟩|², and crystal-like atoms are counted by Steinhardt's q₆, each for the more ordered of the cations and the anions. A cell that passed 0.35 or 25% was dropped.", "known_errors": "The following tests are of the same methods in amorphous In–Ga–Zn oxides, and not in this film. In one cell of InGaZnO₄, Γ alone gave gaps within 0.05 eV (1.1%) of this mesh's in r²SCAN, TASK, HSE06, PBE0, DD-RSH-CAM and G₀W₀, and finer meshes raised r²SCAN's ε∞ by 0.4%. G₀W₀'s gap there, at Γ, was 21% wider from HSE06 than from r²SCAN. Before any ageing, eight cells of InGaZnO₄ that were three times as large had mean gaps at Γ 11 ± 4% narrower in r²SCAN and 7 ± 2% in HSE06 than eight of 168 atoms (with standard errors). So the gap isn't converged in size, probably since a larger cell holds a deeper tail state. In r²SCAN those cells were 1.3 ± 0.8% denser, and their mean bonds 0.1 to 0.2% longer. For ten cells drawn at random across the films, r²SCAN in VASP (at 600 eV, with its own PAW datasets) gave gaps at Γ 1.2 to 2.7% narrower than our DFT code's, and pressures of 0.8 to 1.1 GPa, which our DFT code's stiffnesses turn into 0.8 to 1.2% more volume. With harder datasets, at 750 eV and Γ alone, one of them had −0.6 GPa.", "lab_check": "Measured amorphous oxides with Sn, Si or Mg were compared with the nearest of our films, or with a mean of two. Films with W, Al, Hf or any other added cation weren't checked, nor were any masses, edges or permittivities. Four densities, of In–Si and In–Sn oxides, were 7.2% off in r²SCAN (root mean square), and their changes by 60% of the measured ones, which misses our bars of 5 and 50%. In–Si's three were 5 to 9% too high and In–Sn's 4% too low, but they were measured in different ways. With no bar set, ours were 16 and 21% denser than an ALD Sn–Zn oxide and SnO₂ from solution. The peaks of nine In–O, Sn–O and Zn–O bond lengths were 0.8% off (root mean square), within our bar of 2%. Against six measured gaps of oxides with Sn or Mg, HSE06's were 17 to 45% too narrow (31% on average), which misses our bar of 15%, r²SCAN's 63% and TASK's 36%, while DD-RSH-CAM's were on average 18% too wide. HISS's and DD-PBE0's were 12 and 15% off, either way (root mean squares). No method gave the changes from film to film better than guessing none, though the papers' ways of reading a gap differ by about as much as their films do. A measured gap is an extrapolated onset, which leaves out the tail states that set these.", "network_in_r²SCAN": {"percent_of_atoms_by_their_number_of_bonds": {"In": {"4": 4, "5": 39, "6": 54, "7": 2}, "Nb": {"5": 28, "6": 67, "7": 5}, "O": {"2": 6, "3": 53, "4": 40, "5": 0}}, "bonds'_quartiles_Å": {"In–O": [2.107, 2.16, 2.232], "Nb–O": [1.905, 1.989, 2.071]}, "percent_of_linked_polyhedra_that_share": {"a corner": 70, "an edge": 29, "a face": 1}, "radius_of_a_cell's_widest_void_to_the_nuclei_Å": 2.5, "Bragg_strength": 0.19, "percent_of_crystal-like_atoms": 7, "mean_Bader_charges_e": {"In": 1.95, "Nb": 2.82, "O": -1.26}}, "edge_states_in_HSE06": {"highest_filled": {"atoms_that_it_is_spread_over": 9, "percent_on": {"In": 5, "Nb": 1, "O": 94}}, "lowest_empty": {"atoms_that_it_is_spread_over": 129, "percent_on": {"In": 43, "Nb": 2, "O": 55}}}, "warnings_on_these_values": ["permittivities: soft_polar_mode (in 6 of 6 cells)", "DD-PBE0's ε∞: coarse_field_mesh (in 6 of 6 cells)"], "values": {"gap, in eV": {"mean": {"r²SCAN": 1.73, "TASK": 2.64, "HSE06": 2.71, "HISS": 3.61, "DD-PBE0": 3.34, "DD-RSH-CAM": 4.06}, "standard_deviation_over_cells": {"r²SCAN": 0.11, "TASK": 0.13, "HSE06": 0.11, "HISS": 0.12, "DD-PBE0": 0.11, "DD-RSH-CAM": 0.11}}, "valence edge against a reference at the O atoms, in eV": {"mean": {"r²SCAN": -10.41, "TASK": -10.94, "HSE06": -11.14, "HISS": -12.17, "DD-PBE0": -11.49, "DD-RSH-CAM": -12.22}, "standard_deviation_over_cells": {"r²SCAN": 0.08, "TASK": 0.1, "HSE06": 0.09, "HISS": 0.1, "DD-PBE0": 0.09, "DD-RSH-CAM": 0.1}}, "conduction edge against a reference at the O atoms, in eV": {"mean": {"r²SCAN": -8.68, "TASK": -8.3, "HSE06": -8.43, "HISS": -8.56, "DD-PBE0": -8.15, "DD-RSH-CAM": -8.17}, "standard_deviation_over_cells": {"r²SCAN": 0.05, "TASK": 0.05, "HSE06": 0.05, "HISS": 0.05, "DD-PBE0": 0.05, "DD-RSH-CAM": 0.05}}, "electron's effective mass, in m₀": {"mean": {"r²SCAN": 0.313, "TASK": 0.373, "HSE06": 0.323}, "standard_deviation_over_cells": {"r²SCAN": 0.014, "TASK": 0.02, "HSE06": 0.015}}, "optical permittivity ε∞": {"mean": {"r²SCAN": 4.53, "DD-PBE0": 4.14}, "standard_deviation_over_cells": {"r²SCAN": 0.11, "DD-PBE0": 0.11}}, "ions' part of the static permittivity": {"median": {"r²SCAN": 15.0}, "standard_deviation_over_cells": {"r²SCAN": 2.1}}, "density, in g/cm³": {"mean": {"r²SCAN": 6.45}, "standard_deviation_over_cells": {"r²SCAN": 0.14}}, "mean In–O bond, in Å": {"mean": {"r²SCAN": 2.183}, "standard_deviation_over_cells": {"r²SCAN": 0.008}}, "mean Nb–O bond, in Å": {"mean": {"r²SCAN": 2.004}, "standard_deviation_over_cells": {"r²SCAN": 0.018}}, "mean number of bonds of In": {"mean": {"r²SCAN": 5.54}, "standard_deviation_over_cells": {"r²SCAN": 0.1}}, "mean number of bonds of Nb": {"mean": {"r²SCAN": 5.77}, "standard_deviation_over_cells": {"r²SCAN": 0.27}}, "mean number of bonds of O": {"mean": {"r²SCAN": 3.35}, "standard_deviation_over_cells": {"r²SCAN": 0.07}}}, "ageing_in_r²SCAN": {"trials": 4180, "distinct_lower_forms_found,_summed_over_their_rounds": 30, "lower_forms_taken": 10, "each_cell's_fall_in_energy_eV": [0.82, 0.61, 0.27, 0.0, 0.52, 0.72], "like_trials_afterwards_at_random_sites": 144, "falls_of_over_0.04_eV_in_those": []}, "note_on_the_runs": "A run of the ageing, or of its test, holds up to about 50 relaxations, of which only the longest gives the steps and atoms below. A figure in a warning there is one run's.", "run_times": ["anneals by molecular dynamics, and relaxations with a learned potential, and not DFT, 3 runs (160 atoms): 140 to 949 s each on one shared H100.", "r²SCAN relaxation of the atoms and the volume, in our DFT code, 16 runs (160 atoms): 39 to 214 s each on 16 vCPUs (AMD EPYC, Intel Xeon).", "rough r²SCAN relaxations that age the cell, in our DFT code, 1398 runs (159 to 161 atoms): 139 to 3,063 s each on 8 vCPUs (AMD EPYC, Intel Xeon).", "r²SCAN relaxations of the ageing's lower forms, in our DFT code, 10 runs (160 atoms): 33 to 337 s each on 16 vCPUs (AMD EPYC, Intel Xeon).", "permittivities by perturbation theory, in r²SCAN and then DD-PBE0, in our DFT code, 6 runs (160 atoms): 77 to 108 s each on one H100.", "single points in r²SCAN, TASK, HSE06, HISS, DD-PBE0, DD-RSH-CAM, with the search for lower states, in our DFT code, 6 runs (160 atoms): 164 to 254 s each on one H100.", "effective masses by perturbation theory, in r²SCAN, TASK and HSE06, in our DFT code, 6 runs (160 atoms): 21 to 26 s each on one H100.", "r²SCAN relaxations that test the cell's ageing, in our DFT code, 6 runs (159 to 161 atoms): 1,901 to 3,251 s each on 16 vCPUs (AMD EPYC, Intel Xeon)."]}